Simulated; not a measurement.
{"series": "Knocking Si, kicked without its ligands, off Si(110), with one H on each top Si atom, along the normal, after a modification (added HF)", "what_changes": "the coverage, and with it the site", "about": "These values are gathered from the members' own records, and the series may have further members that aren't given here. A pair of members is compared in the methods that have both. The methods disagree on it if two put it in opposite orders, each by more than any stated margin, and it's otherwise too close to tell if one is within that margin. Signs are counted likewise. A percentage is null where the mean size is within the margin. Agreement between methods doesn't show that they're right.", "quantities": [{"quantity": "the least kick that takes it off, in eV", "methods_and_checks": ["Molecular dynamics in r²SCAN in VASP, on few k-points, with each threshold found to within 3%. Where surfaces are compared, each has one site, chosen for its few bonds to the host, and beside a foreign atom if any is. It needn't be the easiest site. A group's atoms all get the same velocity, and the threshold for a recoil of just one of them could be quite different. A sample was searched again in other functionals. Three thresholds in r²SCAN were checked against electron-beam damage. A threshold's largest part is the energy to free an atom, which was checked by 24 elements' cohesive energies, without zero-point or spin–orbit terms. In r²SCAN those are a mean of 0.36 eV (6%) off, and the differences between elements 0.51 eV (25%), of which 94% have the right sign. The three thresholds meet the marks that were set beforehand, but those differences miss theirs, of 20%, so a comparison between elemental solids is rough."], "members": [{"member": "2 in the cell, or 1.6 per nm²: Si from atom 74, with 4 bonds to F, H and Si", "note": "SiHF₂ leaves. Its own record lists doubts.", "r²SCAN": 5.87}, {"member": "3 in the cell, or 2.4 per nm²: Si from atom 80, with 4 bonds to F and Si", "note": "SiF₃ leaves. Its own record lists doubts.", "r²SCAN": 6.13}]}, {"quantity": "the frozen removal energy, in eV", "methods_and_checks": ["In VASP, on few k-points. The energy to take the kicked atoms far away with every atom frozen, theirs and the slab's, as single points on the r²SCAN structure. The slab and the free atoms are each neutral, and each the lowest that a few starting spins led to. The other methods start from r²SCAN's electronic states, and only rVV10 has long-range dispersion. Nothing relaxes, so it's more than a desorption energy. It can't be measured."], "members": [{"member": "2 in the cell, or 1.6 per nm²: Si from atom 74, with 4 bonds to F, H and Si", "note": "Its own record lists doubts.", "r²SCAN": 15.58, "r²SCAN+rVV10": 15.69, "PBEsol": 15.43, "RPBE": 14.24, "HSE06": 15.79}, {"member": "3 in the cell, or 2.4 per nm²: Si from atom 80, with 4 bonds to F and Si", "note": "Its own record lists doubts.", "r²SCAN": 17.85, "r²SCAN+rVV10": 17.97, "PBEsol": 17.71, "RPBE": 16.16, "HSE06": 18.0}], "agreement": {"margin": 0.1, "all methods": {"on_each_member's_sign": {"agree": 2, "disagree": 0}, "on_each_pair's_order": {"agree": 1, "disagree": 0}}, "r²SCAN+rVV10 against r²SCAN": {"on_each_member's_sign": {"agree": 2, "disagree": 0}, "on_each_pair's_order": {"agree": 1, "disagree": 0}, "mean_difference": 0.115, "mean_absolute_difference_as_percent_of_the_mean_size": 0.7, "mean_absolute_difference_in_changes_between_members_as_percent_of_their_mean_size": 0.4}, "PBEsol against r²SCAN": {"on_each_member's_sign": {"agree": 2, "disagree": 0}, "on_each_pair's_order": {"agree": 1, "disagree": 0}, "mean_difference": -0.145, "mean_absolute_difference_as_percent_of_the_mean_size": 0.9, "mean_absolute_difference_in_changes_between_members_as_percent_of_their_mean_size": 0.4}, "RPBE against r²SCAN": {"on_each_member's_sign": {"agree": 2, "disagree": 0}, "on_each_pair's_order": {"agree": 1, "disagree": 0}, "mean_difference": -1.52, "mean_absolute_difference_as_percent_of_the_mean_size": 9.1, "mean_absolute_difference_in_changes_between_members_as_percent_of_their_mean_size": 15.4}, "HSE06 against r²SCAN": {"on_each_member's_sign": {"agree": 2, "disagree": 0}, "on_each_pair's_order": {"agree": 1, "disagree": 0}, "mean_difference": 0.18, "mean_absolute_difference_as_percent_of_the_mean_size": 1.1, "mean_absolute_difference_in_changes_between_members_as_percent_of_their_mean_size": 2.6}}}]}